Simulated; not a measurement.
{"formula": "DyPd2Sn", "space_group": "Fm-3m", "property": "surface energy and work function", "of": {"face": "(1 0 0)", "terminations": ["2 Pd, with DySn at 1.68 Å beneath it as cut", "DySn, with 2 Pd at 1.68 Å beneath it as cut"]}, "method": {"name": "r²SCAN on a slab", "program": "our DFT code", "known_error": "In our r²SCAN tests, work functions were 0.2 eV too low on average and up to 0.7 (37 faces of 16 crystals), and five elements' mean surface energies within 21% of measurement; compounds' are untested."}, "notes": ["The surface stress is rough: in our test on one face of a metal, it went from 0.8 to 1.9 N/m with the mesh and the thickness.", "The cut breaks 17.6 Dy–Pd (2.92 Å), 17.6 Pd–Sn (2.92 Å), 8.8 Dy–Sn (3.37 Å) and 8.8 Pd–Pd (3.37 Å) bonds per nm², for the two new faces together.", "The slab's two sides differ, so its energy and stress are their means, and any pair of numbers is in the order of the terminations.", "The slab is bare and stoichiometric. A learned potential (PET-OMat) chose its cut and starting positions, from which r²SCAN relaxed it, with its middle held. A reconstruction may have been missed, and no other thickness was tried.", "The values leave out spin–orbit coupling.", "The remaining notes are on the crystal's structure and ground state.", "A real form can lie above another if it is made at high pressure or temperature. DFT can also misrank two forms, as r²SCAN puts rutile above anatase, and hcp Co above bcc.", "Dy is calculated as trivalent, with its 4f electrons held in the core, so their moment and levels are left out. Its PAW file is pslibrary's, regenerated with an added f projector that was set by agreement with VASP.", "The ground state's values with spin–orbit coupling are our DFT code's without it, plus the changes that VASP finds in r²SCAN, since our DFT code can't add it with our PAW files that hold 4f electrons in the core."], "caution": "The crystal's structure or ground state is in some doubt; see the notes after the results.", "structure": {"cell": {"a": 6.735}, "sites": [["Dy", "4a", 0, 0, 0], ["Pd", "8c", 0.25, 0.25, 0.25], ["Sn", "4b", 0.5, 0.5, 0.5]], "relaxed_in": "r²SCAN", "starting_structure": "a measured one from the Crystallography Open Database", "slab": {"atoms": 20, "thickness_A": 16.8, "surface_cell": {"a": 4.76, "b": 4.76, "gamma": 90.0}}}, "values": {"mean_surface_energy_J_per_m2": 1.28, "work_function_eV": [4.48, 3.38], "mean_tensile_surface_stress_averaged_over_directions_N_per_m": 1.5, "outer_atoms_move_out_from_slab_middle_A": [{"Pd": -0.25}, {"Dy": 0.01, "Sn": -0.06}]}, "ground_state": {"method": "r²SCAN", "program": "our DFT code", "energy_above_hull_meV_per_atom": 15, "magnetic_order_without_4f_moments": "none"}, "notes_on_the_results": {"notes": ["Another cut of this face gives 1.26 J/m².", "The remaining notes are on the crystal's structure and ground state.", "The crystal lies 15 meV per atom above another structure of this formula, one from OQMD in space group P6_3/mmc."]}, "run_times": {"this_property": ["The learned potential PET-OMat, first guess at the structure, which DFT may not use (4 atoms): 8 s on 4 vCPUs (Intel Xeon).", "The learned potential PET-OMat, screening and relaxations of candidate slabs, 3 runs (at most 112 atoms): from 29 s (1 face) to 2.3 min (8 faces) on 16 vCPUs, summing to 3.9 min.", "Our DFT code, r²SCAN relaxation in a fixed cell, 6 runs (cell with vacuum): from 18 s (16 atoms, 64 k-points, 5 steps) to 89 s (40 atoms, 32 k-points, 6 steps) on 16 vCPUs (AMD EPYC), summing to 5.2 min.", "Our DFT code, r²SCAN single point, 8 runs: from 20 s (16 atoms, 144 k-points, cell with vacuum) to 2.5 min (40 atoms, 72 k-points, cell with vacuum) on 16 vCPUs (AMD EPYC), summing to 7.0 min.", "Our DFT code, r²SCAN single point, 3 runs (4 atoms): from 35 s (2,448 k-points) to 73 s (3,024 k-points) on 4 vCPUs (AMD EPYC), summing to 2.5 min.", "Together these used 4.5 vCPU-hours.", "These runs were for 6 cuts of its faces together."]}}